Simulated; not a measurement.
{"material": "amorphous Be₀.₉Er₀.₁O₁.₀₅ on Ge", "family": "amorphous insulators on silicon, germanium and other cubic channels", "design": {"channel": "Ge", "host": "Be", "guest": "Er", "share": 0.1, "nitrogen": 0}, "what": "one cell of amorphous Be₀.₉Er₀.₁O₁.₀₅", "formula": "Be59Er6O68", "method": "Quenched from the melt with the learned potential PET-MAD, which also gave the vibrations, and relaxed with its cell in r²SCAN (our DFT code). The gap with vibrations is from one snapshot, so its difference from the gap at rest is noisy. A gap is at Γ. It passes over one filled level for every 20 anions, and up to as many empty ones that are spread over fewer than ten atoms. The optical permittivity is from r²SCAN in VASP.", "check_against_measurements": {"summary": "This method failed its check, against internal photoemission from one group on 12 channels and photoemission from seven groups on silicon. Between channels, a change in the insulator's conduction edge over the channel's valence edge was 0.68 eV off (root mean square), where 0.5 was allowed and predicting no change gives 0.70. A change of insulator was 0.69 eV off for electrons, against 0.64, and 0.87 for holes, against 0.92. Without silica, both were about twice as far off as predicting no change. Against internal photoemission, the conduction edges of insulators other than silica lay 0.5 eV too low on silicon, on average, and 0.5 eV too high on germanium. Barriers for holes were 0.7 eV too high on average, and Al₂O₃'s and HfO₂'s on silicon 0.9 to 2.3 eV too high. Nine of the alloy channels weren't compared, SiGe among them. The channel's gap, which the barrier for electrons subtracts, is unchecked, as are the density, the permittivity and the bonds.", "properties": {}}, "known_limit": "Where our DFT code holds a lanthanide's 4f shell in the core, it uses pslibrary's PAW files with an added f projector. That projector was set by agreement with VASP, so a repeat in VASP isn't wholly independent.", "caveats": ["The learned potential treated Er as Y. DFT has Er with its 4f shell in the core, so the edges leave out any 4f levels.", "By our own rule, a cell is partly crystallised if its cations' strongest Bragg peak is over half a perfect crystal's. Glassy ones have 0.15 to 0.4 of it, and some lie between.", "The hybrid's gaps of these glasses can miss those of real films by about 2 eV either way. Silica's is 9.9 eV against a measured 8.9 (Afanas'ev and Stesmans, 2000)."], "quench_ps": 14.7, "partly_crystallised": false, "density_g_cm3": 3.616, "optical_permittivity_zz": 2.857, "gap_ev": {"r2scan": 5.434, "hse06": 6.548, "dielectric_dependent_pbe0": 8.291, "dielectric_dependent_pbe0_with_vibrations": 8.016}, "cations": {"Be": {"anions_around": 3.695, "median_bond_angstrom": 1.614}, "Er": {"anions_around": 7.0, "median_bond_angstrom": 2.297}}, "largest_force_left_ev_angstrom": 0.031, "structure_from_learned_potential": {"lattice_angstrom": [[10.823, 0.0, 0.0], [0.0, 10.823, 0.0], [0.0, 0.0, 10.823]], "sites_fractional": [["Be", 0.564, 0.6911, 0.9758], ["O", 0.9053, 0.9792, 0.3513], ["Be", 0.4726, 0.3436, 0.383], ["Be", 0.2077, 0.9609, 0.9408], ["O", 0.1103, 0.283, 0.3431], ["Be", 0.7463, 0.9626, 0.3342], ["Be", 0.9512, 0.8706, 0.0765], ["O", 0.2046, 0.4263, 0.7067], ["O", 0.5834, 0.9919, 0.6624], ["O", 0.4932, 0.8463, 0.3168], ["O", 0.0829, 0.6171, 0.7267], ["Be", 0.526, 0.1502, 0.9377], ["Be", 0.3976, 0.9261, 0.944], ["O", 0.2813, 0.8482, 0.8632], ["O", 0.9239, 0.4039, 0.094], ["O", 0.6716, 0.732, 0.8828], ["Be", 0.7626, 0.061, 0.0696], ["Be", 0.4163, 0.9675, 0.349], ["Er", 0.0213, 0.7611, 0.8547], ["O", 0.29, 0.6025, 0.8686], ["Er", 0.6046, 0.8649, 0.1397], ["Be", 0.4303, 0.5361, 0.851], ["Be", 0.8403, 0.1918, 0.585], ["O", 0.9988, 0.3947, 0.8518], ["O", 0.2396, 0.6905, 0.1872], ["Be", 0.5865, 0.8126, 0.435], ["Be", 0.4628, 0.956, 0.5886], ["Be", 0.9462, 0.0681, 0.2389], ["O", 0.1079, 0.6722, 0.472], ["Be", 0.3577, 0.1215, 0.124], ["Be", 0.5592, 0.1349, 0.2278], ["Be", 0.7034, 0.6093, 0.5275], ["Be", 0.207, 0.5543, 0.9777], ["O", 0.9887, 0.4112, 0.6215], ["Be", 0.9594, 0.4875, 0.9637], ["O", 0.894, 0.267, 0.4778], ["O", 0.4729, 0.6767, 0.7618], ["O", 0.195, 0.0434, 0.8189], ["O", 0.3355, 0.2224, 0.7061], ["O", 0.4692, 0.807, 0.5411], ["Be", 0.7668, 0.6916, 0.3262], ["O", 0.0289, 0.1896, 0.7136], ["O", 0.1157, 0.8444, 0.677], ["O", 0.2187, 0.3098, 0.9196], ["O", 0.7463, 0.4749, 0.5335], ["O", 0.7624, 0.2087, 0.0564], ["O", 0.6591, 0.668, 0.0961], ["O", 0.0799, 0.9175, 0.9975], ["Be", 0.7929, 0.4559, 0.0544], ["Be", 0.0623, 0.4718, 0.7256], ["O", 0.6094, 0.1886, 0.828], ["O", 0.8538, 0.8461, 0.768], ["Be", 0.2616, 0.3334, 0.0506], ["Be", 0.8593, 0.3892, 0.5626], ["Be", 0.9663, 0.6775, 0.4571], ["O", 0.5187, 0.192, 0.0739], ["Be", 0.4018, 0.5299, 0.0896], ["Be", 0.4227, 0.1637, 0.38], ["Be", 0.8157, 0.7705, 0.6532], ["O", 0.4247, 0.4062, 0.8007], ["O", 0.815, 0.058, 0.596], ["Be", 0.0294, 0.0568, 0.053], ["O", 0.1518, 0.0707, 0.511], ["Be", 0.7705, 0.6747, 0.9874], ["O", 0.2822, 0.6483, 0.6143], ["O", 0.3377, 0.2899, 0.4087], ["Be", 0.4584, 0.307, 0.7058], ["Be", 0.4113, 0.7098, 0.6328], ["O", 0.5232, 0.4594, 0.4414], ["O", 0.0324, 0.1635, 0.9563], ["O", 0.0953, 0.0679, 0.1967], ["Be", 0.8732, 0.2699, 0.1241], ["Be", 0.2298, 0.5694, 0.7296], ["O", 0.8673, 0.7872, 0.995], ["Be", 0.6918, 0.9955, 0.5717], ["Be", 0.1347, 0.7094, 0.6153], ["O", 0.9007, 0.7708, 0.5396], ["O", 0.6729, 0.0393, 0.2213], ["O", 0.275, 0.473, 0.0762], ["O", 0.8278, 0.5493, 0.955], ["O", 0.4233, 0.0498, 0.4711], ["O", 0.8071, 0.2872, 0.6905], ["Be", 0.0778, 0.2945, 0.921], ["Be", 0.9641, 0.2629, 0.3575], ["O", 0.4131, 0.0691, 0.2472], ["Be", 0.2335, 0.3613, 0.3405], ["O", 0.6417, 0.6672, 0.4034], ["Be", 0.1517, 0.1928, 0.2318], ["Be", 0.9059, 0.8547, 0.2794], ["O", 0.3098, 0.996, 0.0468], ["Be", 0.0775, 0.1214, 0.8253], ["Be", 0.6169, 0.7016, 0.7567], ["Be", 0.2278, 0.9134, 0.7367], ["Er", 0.1572, 0.2632, 0.5698], ["Be", 0.5897, 0.5404, 0.1154], ["O", 0.6758, 0.9235, 0.4536], ["O", 0.5782, 0.3142, 0.63], ["Be", 0.3688, 0.734, 0.876], ["Be", 0.6194, 0.4089, 0.5329], ["O", 0.6649, 0.419, 0.1044], ["Be", 0.2771, 0.0011, 0.5081], ["Be", 0.6429, 0.2802, 0.078], ["Be", 0.9444, 0.3119, 0.7356], ["O", 0.283, 0.8939, 0.3923], ["O", 0.5438, 0.2343, 0.3314], ["O", 0.8985, 0.0072, 0.1074], ["Er", 0.2058, 0.8869, 0.2018], ["Be", 0.289, 0.3444, 0.7955], ["Er", 0.9847, 0.9609, 0.5552], ["O", 0.2643, 0.2354, 0.1521], ["Be", 0.6719, 0.267, 0.727], ["O", 0.8959, 0.6276, 0.3413], ["O", 0.07, 0.5879, 0.9962], ["O", 0.3307, 0.9711, 0.6537], ["O", 0.4621, 0.7988, 0.986], ["O", 0.4677, 0.5489, 0.2145], ["Be", 0.3294, 0.0857, 0.7569], ["O", 0.3718, 0.6504, 0.3956], ["O", 0.4484, 0.0433, 0.8651], ["O", 0.6959, 0.9647, 0.9762], ["Be", 0.7679, 0.8586, 0.8963], ["O", 0.0125, 0.8055, 0.2005], ["O", 0.6972, 0.6918, 0.6433], ["Be", 0.2409, 0.6091, 0.4608], ["Be", 0.5694, 0.0575, 0.7814], ["Be", 0.3885, 0.7906, 0.4126], ["O", 0.9117, 0.2077, 0.2425], ["O", 0.2181, 0.5025, 0.336], ["Be", 0.509, 0.5794, 0.3648], ["Be", 0.3182, 0.6, 0.2693], ["O", 0.7692, 0.8201, 0.2624], ["O", 0.4937, 0.5584, 0.9836], ["Er", 0.0597, 0.5957, 0.2106]]}, "structure_after_r2scan": {"lattice_angstrom": [[10.797, 0.183, -0.063], [0.183, 10.879, -0.11], [-0.063, -0.11, 10.26]], "sites_fractional": [["Be", 0.5679, 0.6866, 0.9755], ["O", 0.8971, 0.9971, 0.3703], ["Be", 0.4633, 0.3506, 0.4006], ["Be", 0.2069, 0.9584, 0.9436], ["O", 0.0976, 0.2928, 0.3626], ["Be", 0.7443, 0.9814, 0.3378], ["Be", 0.893, 0.852, 0.1361], ["O", 0.2063, 0.4285, 0.7047], ["O", 0.587, 0.9714, 0.6876], ["O", 0.4947, 0.8531, 0.3016], ["O", 0.0791, 0.6198, 0.7181], ["Be", 0.5162, 0.1707, 0.9464], ["Be", 0.3959, 0.9273, 0.9551], ["O", 0.2886, 0.8507, 0.8638], ["O", 0.9609, 0.3865, 0.0728], ["O", 0.6759, 0.7285, 0.8825], ["Be", 0.7607, 0.0668, 0.0645], ["Be", 0.4161, 0.9754, 0.3412], ["Er", 0.0218, 0.7644, 0.8622], ["O", 0.2976, 0.6106, 0.8714], ["Er", 0.6083, 0.876, 0.1337], ["Be", 0.4361, 0.5324, 0.8462], ["Be", 0.8113, 0.1997, 0.5761], ["O", 0.9972, 0.4041, 0.8383], ["O", 0.2409, 0.6704, 0.1446], ["Be", 0.5874, 0.8132, 0.4277], ["Be", 0.4683, 0.9495, 0.5986], ["Be", 0.9486, 0.0594, 0.2467], ["O", 0.1028, 0.6592, 0.4521], ["Be", 0.3064, 0.1087, 0.152], ["Be", 0.5526, 0.158, 0.2237], ["Be", 0.7029, 0.6119, 0.5082], ["Be", 0.2243, 0.5832, 0.0076], ["O", 0.9886, 0.4047, 0.6015], ["Be", 0.9717, 0.5018, 0.9494], ["O", 0.8576, 0.2686, 0.4611], ["O", 0.4828, 0.6651, 0.7511], ["O", 0.1984, 0.0483, 0.8266], ["O", 0.3382, 0.2165, 0.7115], ["O", 0.4701, 0.8015, 0.5339], ["Be", 0.7517, 0.6841, 0.2773], ["O", 0.0329, 0.1882, 0.7138], ["O", 0.1149, 0.8459, 0.6734], ["O", 0.1941, 0.2878, 0.9152], ["O", 0.7372, 0.479, 0.5319], ["O", 0.7769, 0.2078, 0.0423], ["O", 0.6714, 0.6685, 0.1183], ["O", 0.0839, 0.912, 0.9925], ["Be", 0.8205, 0.4457, 0.06], ["Be", 0.0607, 0.4729, 0.7116], ["O", 0.5978, 0.1918, 0.8282], ["O", 0.8603, 0.8477, 0.7579], ["Be", 0.2493, 0.3243, 0.0482], ["Be", 0.8502, 0.3906, 0.5549], ["Be", 0.9603, 0.6715, 0.4386], ["O", 0.5366, 0.2266, 0.0819], ["Be", 0.427, 0.4891, 0.074], ["Be", 0.4285, 0.1684, 0.3919], ["Be", 0.8219, 0.7844, 0.6278], ["O", 0.4187, 0.3957, 0.8196], ["O", 0.7998, 0.0685, 0.6087], ["Be", 0.021, 0.0347, 0.0519], ["O", 0.1542, 0.0726, 0.5128], ["Be", 0.7739, 0.674, 0.9931], ["O", 0.2811, 0.6454, 0.6045], ["O", 0.3325, 0.2892, 0.4181], ["Be", 0.467, 0.2905, 0.7256], ["Be", 0.4132, 0.7003, 0.6212], ["O", 0.506, 0.4737, 0.457], ["O", 0.0151, 0.1679, 0.9777], ["O", 0.0983, 0.0499, 0.2066], ["Be", 0.9113, 0.2385, 0.0813], ["Be", 0.2294, 0.5707, 0.7301], ["O", 0.8602, 0.7884, 0.0024], ["Be", 0.6858, 0.9932, 0.5857], ["Be", 0.133, 0.7087, 0.6055], ["O", 0.9058, 0.7938, 0.5008], ["O", 0.67, 0.0505, 0.214], ["O", 0.2932, 0.4553, 0.0597], ["O", 0.8374, 0.5502, 0.9677], ["O", 0.4291, 0.0483, 0.4766], ["O", 0.8053, 0.2952, 0.6953], ["Be", 0.0482, 0.3151, 0.9501], ["Be", 0.9531, 0.273, 0.3584], ["O", 0.4143, 0.0877, 0.247], ["Be", 0.2303, 0.3448, 0.3205], ["O", 0.6368, 0.6681, 0.3823], ["Be", 0.1023, 0.1941, 0.2352], ["Be", 0.9044, 0.8516, 0.3505], ["O", 0.299, 0.9875, 0.0636], ["Be", 0.1032, 0.1557, 0.8446], ["Be", 0.6245, 0.7014, 0.7446], ["Be", 0.2283, 0.914, 0.736], ["Er", 0.1683, 0.2645, 0.5673], ["Be", 0.6068, 0.5366, 0.1219], ["O", 0.6727, 0.9257, 0.4544], ["O", 0.5762, 0.3178, 0.6339], ["Be", 0.3729, 0.7347, 0.8762], ["Be", 0.6115, 0.4177, 0.5412], ["O", 0.696, 0.4219, 0.1198], ["Be", 0.281, 0.0019, 0.5085], ["Be", 0.6658, 0.2885, 0.0815], ["Be", 0.9475, 0.3112, 0.7258], ["O", 0.2855, 0.9002, 0.3817], ["O", 0.5457, 0.2435, 0.35], ["O", 0.8906, 0.9996, 0.1129], ["Er", 0.189, 0.8661, 0.1982], ["Be", 0.2844, 0.3405, 0.7996], ["Er", 0.9894, 0.9947, 0.5851], ["O", 0.2324, 0.2417, 0.1684], ["Be", 0.672, 0.269, 0.7344], ["O", 0.8818, 0.6124, 0.3242], ["O", 0.0739, 0.594, 0.9956], ["O", 0.3337, 0.9672, 0.6572], ["O", 0.4688, 0.7968, 0.9912], ["O", 0.4771, 0.5298, 0.2089], ["Be", 0.3355, 0.0827, 0.7667], ["O", 0.3634, 0.6572, 0.3712], ["O", 0.45, 0.0472, 0.8909], ["O", 0.6911, 0.9756, 0.9481], ["Be", 0.7707, 0.8568, 0.8865], ["O", 0.0056, 0.7999, 0.2349], ["O", 0.7096, 0.7019, 0.6263], ["Be", 0.2434, 0.6024, 0.4455], ["Be", 0.5959, 0.0349, 0.8246], ["Be", 0.3893, 0.7939, 0.3979], ["O", 0.9442, 0.2059, 0.2268], ["O", 0.2251, 0.4926, 0.3158], ["Be", 0.5053, 0.5796, 0.3581], ["Be", 0.3219, 0.5844, 0.2424], ["O", 0.7809, 0.8306, 0.2525], ["O", 0.5173, 0.5516, 0.9779], ["Er", 0.0571, 0.5868, 0.2151]]}, "run_times": ["r²SCAN and HSE06 on the channel's crystal in our DFT code (8 atoms): 44 s on 16 vCPUs (Intel Xeon).", "melt, quench and vibrations of the glass with PET-MAD, 6 runs (133 atoms): 4,150 to 4,262 s each on 4 vCPUs (AMD EPYC).", "r²SCAN relaxation of the glass in our DFT code, 6 runs (133 atoms): 213 to 544 s each on 16 vCPUs (AMD EPYC, Intel Xeon).", "levels of the glass in our DFT code, once with HSE06 and twice with dielectric-dependent PBE0, 6 runs (133 atoms): 151 to 273 s each on 16 vCPUs (AMD EPYC, Intel Xeon).", "melt and quench of the insulator on the channel with PET-MAD, 10 runs (278 atoms): 735 to 3,117 s each on 16 vCPUs (AMD EPYC, Intel Xeon).", "r²SCAN relaxation of the stack in our DFT code, 10 runs (278 atoms): 236 to 1,411 s each on 16 vCPUs (AMD EPYC, Intel Xeon)."]}